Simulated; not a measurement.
{"formula": "K3BaCe2O6", "space_group": "C2/m", "property": "relaxed structure and formation energy", "method": {"name": "r²SCAN+U (U = 1 eV on Ce)", "program": "dft", "known_error": "On oxides and halides of Ce and uranium in our tests, it missed measured formation enthalpies by 0.04 eV per atom on average."}, "notes": ["A learned potential took the relaxation's first steps, and DFT finished it. No distortion of lower symmetry was looked for, except any that an order of spins or orbitals brings, so the crystal may be unstable against one.", "The hull is built from a list of measured and predicted phases of these elements, in the same method. Most of those were relaxed by a learned potential and then loosely by DFT, which in a few left the potential's cell as it was.", "The energies of the metals with a U, and of O₂, F₂ and Cl₂, each have a shift that is fitted to measured formation enthalpies.", "The states at the Fermi level are averaged over about 0.1 eV.", "A label such as K1 counts that element's sites, in the structure's order.", "The formation energy is relative to bcc K, bcc Ba, Ce's fitted energy and O₂'s fitted energy.", "Our list of phases has no other structure of this formula, so none was compared.", "The electrons with a U may settle in several states, and this is the lowest that a search found in this cell. The moment on Ce is the spin alone, without the orbital moment, which opposes the spin and is usually larger.", "r²SCAN+U can choose the wrong magnetic order, or give one to a crystal that really has none."], "caution": "Some of these results are doubtful; see the notes after them.", "structure": {"cell": {"a": 6.404, "b": 11.09, "c": 6.599, "beta": 109.07}, "sites": [["K", "2a", 0, 0, 0], ["K", "4g", 0, 0.3347, 0], ["Ba", "2d", 0, 0.5, 0.5], ["Ce", "4h", 0, 0.1668, 0.5], ["O", "4i", 0.1942, 0, 0.6952], ["O", "8j", 0.2492, 0.1857, 0.3061]], "relaxed_in": "r²SCAN+U (U = 1 eV on Ce)", "before_relaxation": {"source": "a guess, made by putting other elements into another crystal's structure, and relaxing or resizing it with learned potentials", "space_group": "C2/m", "cell": {"a": 6.396, "b": 11.078, "c": 6.621, "beta": 108.92}, "sites": [["K", "2a", 0, 0, 0], ["K", "4g", 0, 0.3336, 0], ["Ba", "2d", 0, 0.5, 0.5], ["Ce", "4h", 0, 0.1668, 0.5], ["O", "4i", 0.1944, 0, 0.6956], ["O", "8j", 0.25, 0.1857, 0.3056]]}}, "values": {"formation_energy_eV_per_atom": -2.813, "energy_above_hull_meV_per_atom": 0, "band_gap_eV": 0.0, "states_at_fermi_level_per_eV_per_atom": 0.76, "unenhanced_sommerfeld_coefficient_mJ_per_K2_per_mol_of_atoms": 1.78, "density_g_per_cm3": 4.73, "volume_Å3_per_atom": 18.46, "magnetic_order": "ferromagnetic", "kind_of_order_is_decided_in_this_method": false, "net_moment_μB_per_formula_unit": 1.0, "dimensions_of_bonding": 3, "is_polar": false, "nearest_neighbours_Å": {"Ce–O": 2.36, "Ba–O": 2.67, "K–O": 2.69}, "neighbours": {"K1": "6 O (2 at 2.69 and 4 at 2.96 Å) [KO₆ octahedron, uneven bonds, angles 77 to 103°]", "K2": "6 O (2 at 2.69, 2 at 2.94 and 2 at 2.97 Å) [KO₆ octahedron, uneven bonds, angles 76 to 104°]", "Ba": "6 O at 2.67 Å [BaO₆ octahedron, angles 79 to 101°]", "Ce": "6 O at 2.36 Å [CeO₆ octahedron, angles 77 to 96°]", "O1": "2 Ce at 2.36 Å (103° apart), 1 Ba at 2.67 Å and 3 K (1 at 2.69 and 2 at 2.94 Å)", "O2": "2 Ce at 2.36 Å (103° apart), 1 Ba at 2.67 Å and 3 K (1 at 2.69, 1 at 2.96 and 1 at 2.97 Å)"}, "shortest_distances_of_other_pairs_Å": {"K–K": 3.67, "Ba–Ce": 3.7, "Ce–Ce": 3.7, "K–Ba": 3.77, "K–Ce": 3.77}, "lowest_mixture_of_other_formulas": [{"formula": "K2CeO3", "space_group": "C2/m", "share_of_atoms": 0.5, "formation_energy_eV_per_atom": -2.691, "structure_is_by_analogy": true}, {"formula": "KCeO2", "space_group": "R-3m", "share_of_atoms": 0.333, "formation_energy_eV_per_atom": -2.978, "structure_is_by_analogy": true}, {"formula": "BaO", "space_group": "Fm-3m", "share_of_atoms": 0.167, "formation_energy_eV_per_atom": -2.833, "structure_is_from": "the Materials Project"}], "energy_above_that_mixture_meV_per_atom": -3}, "notes_on_the_results": {"notes": ["Through its 6 O, Ba shares edges with 6 Ce. Through its 6 O, Ce shares edges with 3 Ba and 3 Ce. That count leaves out K.", "The relaxed crystal is itself among the listed phases, one built by analogy with a form of K₃SrCe₂O₆.", "The magnetic order is undecided, since the lowest states are too close to rank with confidence.", "Occupations of the f shells' natural orbitals, out of 1 for each spin, with U = 1 eV on Ce: Ce, majority 0.50, 0.09, 0.06 × 2, 0.02 × 3 and minority 0.07, 0.05 × 2, 0.02 × 3, 0.00.", "Any gap is under 0.05 eV. Its Fermi level lies less than 0.1 eV above a gap of about 2.2 eV, with 1 electron between them for every 12 atoms, and less than 0.1 eV below a gap of about 1.0 eV, with 1 hole between them for every 12 atoms.", "The crystal comes out as a metal with its U, which suits insulators: a U favours moments, and an order of charges or orbitals that would open a gap can be missed."]}, "run_times": {"relaxation_and_ground_state": ["The learned potential PET-MAD, first guess at the structure, which DFT may not use (12 atoms): 10 s on 4 vCPUs (AMD EPYC).", "r²SCAN+U single point, 5 runs (12 atoms): from 32 s (3×3×3 k-mesh, spin-polarised, light settings) to 47 s (36 k-points, spin-polarised) on 4 vCPUs (Intel Xeon), summing to 3.2 min.", "r²SCAN+U single point, 20 runs (spin-polarised): from 14 s (12 atoms, 150 k-points, light settings) to 7.2 min (24 atoms, 256 k-points) on 16 vCPUs, summing to 33 min.", "r²SCAN+U search for the lowest filling of the orbitals, 2 runs (12 atoms, 18 k-points, spin-polarised, light settings): 26 to 37 s each on 4 vCPUs (Intel Xeon).", "r²SCAN+U relaxation (12 atoms, 192 k-points, spin-polarised, 5 steps): 2.4 min on 16 vCPUs (Intel Xeon).", "r²SCAN+U single point with band energies, 2 runs (12 atoms, 8×8×8 k-mesh, spin-polarised): 87 s (bands at 284 k-points) and 97 s (bands at 10 k-points) on 16 vCPUs (Intel Xeon).", "Together these used 10 vCPU-hours."]}}